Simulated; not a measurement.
{"formula": "Rb5AuBr4", "space_group": "I4/mmm", "property": "orbital make-up of the electronic states", "method": {"name": "r²SCAN+rVV10, with Löwdin's projections of the states", "program": "our DFT code", "known_error": "In our tests on 61 crystals, our DFT code and VASP agreed within 0.05 eV on a centre and 1 point on a share nine times in ten, but another choice of orbitals often changes a share by 10 to 60% of itself, and typically moves a centre by 0.1 eV, or by 0.3 for an early metal's d and 0.7 for a metal's p."}, "notes": ["Our DFT code projects the states on free atoms' orbitals, made orthogonal by Löwdin's method, and our own script averages over energy, so counts and shares are approximate.", "A shell's centre is the mean energy of the middle 80% of its filled states, over all its element's atoms, and its marks are the means around their 10% and 90% points. Its count includes its share of the bonds, so a formally empty shell has one too.", "Energies are from the valence-band top, and states are counted down to −12 eV, or −17 for Rb 4p and Br 4p. A shell may have gaps between its marks, so its centre is a mean and needn't be a level. Weight in a distant band can pull a mark far out, and the centre too.", "The shares of the highest filled and the lowest empty state are means over any states that are degenerate with them. Those within 0.3 eV can differ, since a flatter band nearby can outweigh that state.", "These states are calculated without spin–orbit coupling, which would split Au 5d, Br 4p and Rb 4p.", "The remaining notes are on the crystal's structure and ground state.", "In our tests on compounds of Rh, Ir, Pd, Pt or Au with oxygen or a halogen, the gap in r²SCAN+rVV10 was typically 30 to 50% narrower than HSE06's, which may itself be too wide."], "caution": "Some of these results are doubtful; see the notes after them.", "structure": {"cell": {"a": 4.842, "c": 34.247}, "sites": [["Rb", "2a", 0, 0, 0], ["Rb", "4e", 0, 0, 0.1999], ["Rb", "4e", 0, 0, 0.3997], ["Au", "2b", 0, 0, 0.5], ["Br", "4e", 0, 0, 0.0999], ["Br", "4e", 0, 0, 0.2999]], "relaxed_in": "r²SCAN+rVV10", "starting_structure": "a calculated one from the Alexandria database"}, "values": {"filled_shells": {"Rb 4p": {"electrons_per_atom": 6.0, "centre_eV": -9.77, "lower_mark_eV": -9.9, "upper_mark_eV": -9.7}, "Au 5d": {"electrons_per_atom": 10.0, "centre_eV": -1.11, "lower_mark_eV": -1.2, "upper_mark_eV": -1.0}, "Br 4p": {"electrons_per_atom": 5.8, "centre_eV": -1.45, "lower_mark_eV": -1.8, "upper_mark_eV": -1.2}}, "shares_within_0.3_eV_of_the_valence_band_top_percent": {"Br 4p": 4, "Au 5d": 2, "the rest": 94}, "shares_within_0.3_eV_of_the_conduction_band_bottom_percent": {"Br 4p": 3, "the rest": 97}, "shares_of_the_highest_filled_state_percent": {"Br 4p": 3, "Au 5d": 3, "the rest": 94}, "shares_of_the_lowest_empty_state_percent": {"Br 4p": 3, "the rest": 97}}, "ground_state": {"method": "r²SCAN+rVV10", "program": "our DFT code", "energy_above_hull_meV_per_atom": 27, "magnetic_order": "none"}, "notes_on_the_results": {"notes": ["The highest energy at which Rb 4p holds most of the states is −9.68 eV, and the next band begins 7.65 eV above that.", "The rest of the states lies in shells that aren't named, such as most elements' outer s, or in no orbital, as between the atoms. At the valence-band top and conduction-band bottom it is so large that the named shells are a poor description. Most metals' empty p shells aren't projected on, so their neighbours' counts and shares take in part of that weight."]}, "run_times": {"this_property": ["Our DFT code, r²SCAN+rVV10 single point with density of states (10 atoms, 6×6×6 k-mesh, 12×12×12 k-mesh for the density of states): 59 s on 16 vCPUs (Intel Xeon)."]}}